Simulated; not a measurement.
{"fragment": "SiHI2", "formula": "SiHI2", "face": "PtSi(011)", "about": "Part of a network of reactions for the thermal atomic layer deposition of PtSi on itself. The slab was cut from the crystal at rev-vdW-DF2's lattice (a = 5.657, b = 3.626, c = 5.967 Å), and is 8.2 Å thick, with its lowest 50% of atoms held and Si outermost. In rev-vdW-DF2 it had the lowest surface energy of 37 endings of 9 low-index faces that aren't polar, each in its smallest cell, at chemical potentials midway between those of the film's equilibria with its two neighbouring solids. In rev-vdW-DF2's tests of this slab with Cl, CO and an adatom, a finer k-mesh than the energies' moved an energy of adsorption by up to 0.02 eV (1.4%), and more held layers by 0.11 eV (9.7%), where the percentages are of those energies' mean size.", "method": "Plane-wave PAW DFT. rev-vdW-DF2 made the structures and vibrations, from starts that learned potentials proposed, and r²SCAN+rVV10, optB88-vdW and RPBE are single points on those structures. optB88-vdW is close kin to rev-vdW-DF2, so their agreement shows little, and RPBE has no dispersion, so it binds large fragments too weakly. A star marks what is adsorbed. Each fragment is alone in its cell on a clean face, where a film that grows is crowded and rough. Energies are electronic, with no zero-point energy unless they say so. The slab is Pt48Si48, with its lowest 48 atoms held, in a cell of 1.58 nm² by 25 Å, with a dipole correction. Its k-mesh is 2×2 shifted for structures and 2×2 shifted for energies, which are extrapolated from a Gaussian smearing of 0.2 eV. Each energy had a search for lower electronic states. rev-vdW-DF2's also tested for a magnet, and the other methods have spin only where it found one. Free molecules and solids were relaxed in rev-vdW-DF2 too, in cells and meshes of their own, and each method has one cutoff for them and the slab. Atoms count as bonded within 1.22 times the sum of their covalent radii plus 0.1 Å, and hollows of different stacking aren't told apart. Wavenumbers are with the slab held still, so by the reduced mass the stretch of a bond to one of its atoms is too low, by up to about half where that atom is much the lighter.", "search": "The learned potential PET-MAD relaxed 112 starts, which were made by docking it at random sites. It then tried 64 changes to the lowest. Another learned potential relaxed 144 more starts. DFT relaxed 5 of the proposed structures.", "known_errors": ["Against 9 binding energies of H, O and small molecules on Ru, Rh and Ir, derived from measurements, the mean absolute error was 0.33 eV (29% of the mean size) in rev-vdW-DF2, 0.49 (43%) in r²SCAN+rVV10, 0.33 (29%) in optB88-vdW and 0.29 (25%) in RPBE. In rev-vdW-DF2, all of them were too strong. RPBE's error is mostly that of NH₃ and two alkanes, which it binds too weakly or not at all. In rev-vdW-DF2, 7 differences between them of over 0.2 eV (0.61 on average) were 25% off, and 100% had the right sign. So rev-vdW-DF2 missed our pass mark (0.2 eV and 25%, with differences under 50% off and 85% right in sign). Trends between faces are barely tested. No measured case had a halogen, a precursor or a large ligand, or was on Mo or a compound.", "A random 75 early fragments were searched again, about three times as hard and from another seed. In rev-vdW-DF2 that found a state over 0.1 eV lower (3% of a mean formation energy) in 6 of them, by at most 0.8 eV. The larger ones among them had had about 50 to 65 starts on PET-MAD, where later ones have 112."], "first_starts_that_became_something_else_on_PET-MAD": {"SiHI* + I*": 27, "SiH* + 2 I*": 7, "SiI* + H* + I*": 1}, "formation_energy_eV": {"reaction": "2 HI(g) + SiH4(g) → SiHI2* + 2.5 H2(g)", "rev-vdW-DF2": -2.64, "r²SCAN+rVV10": -2.86, "optB88-vdW": -2.72, "RPBE": -1.85, "range": "1.01 eV, 40% of their mean size (0.22 eV without RPBE)", "signs": "agree"}, "in_rev-vdW-DF2": {"bonded": "Si to 1 Si", "bonds_to_the_slab_Å": {"Si2–Si(s)": [2.34]}, "own_bonds_Å": {"I1–Si2": 2.48, "Si2–H3": 1.49, "Si2–I4": 2.48}, "bader_charge_e": -0.05, "bader_charges_e": {"I1": -0.46, "Si2": 1.46, "H3": -0.61, "I4": -0.45}, "work_function_eV": {"clean": 5.07, "with_it": 4.98}, "largest_move_of_a_slab_atom_Å": 0.1, "wavenumbers_cm-1": "11 13 16 51 58 89 249 344 354 629 675 2150", "poses_and_their_eV_above_it_on_the_structures_mesh": [["Si to 1 Si", 0.0], ["I to 1 Si; Si to 1 Si", 0.02], ["I to 1 Si (×2); Si to 1 Pt", 0.07]], "structure_Å": "I1 0.00 0.00 3.24; Si2 -1.70 -1.44 2.16; H3 -3.02 -0.81 2.42; I4 -1.74 -3.67 3.24; Si(s) -1.17 -1.73 -0.10"}, "run_times": ["a search for a fragment's poses with the learned potential PET-MAD (100 atoms): 682 s on 16 vCPUs (AMD EPYC).", "relaxations with a learned potential, and not DFT (100 atoms): 28 s on one shared H100.", "rev-vdW-DF2 relaxation of a slab, 6 runs (96 to 100 atoms): 43 to 554 s each on 16 vCPUs (AMD EPYC, Intel Xeon).", "rev-vdW-DF2 single point on a slab, with a search for lower electronic states, 3 runs (96 to 100 atoms): 25 to 295 s each on 16 vCPUs (AMD EPYC).", "r²SCAN+rVV10 single point on a slab, with a search for lower electronic states, 2 runs (96 to 100 atoms): 137 to 191 s each on 16 vCPUs (AMD EPYC).", "optB88-vdW single point on a slab, with a search for lower electronic states, 2 runs (96 to 100 atoms): 35 to 42 s each on 16 vCPUs (AMD EPYC).", "RPBE single point on a slab, with a search for lower electronic states, 2 runs (96 to 100 atoms): 25 to 78 s each on 16 vCPUs (AMD EPYC, Intel Xeon).", "rev-vdW-DF2 force constants of an adsorbate by finite differences in the DFT code (100 atoms): 596 s on 16 vCPUs (Intel Xeon)."]}